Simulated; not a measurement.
{"material": "amorphous SiO₂/largely crystalline HfO₂ with an oxide layer of 50% Sm and 50% Ti", "family": "dipole layers between amorphous silica and largely crystalline hafnia", "design": {"dopant": "Ti", "codopant": "Sm", "share": 50}, "added_cations_1e14_per_cm2": {"Sm": 3.63, "Ti": 3.63}, "method": "Learned potentials made this structure. NEP89 quenched the two films, and PET-MAD relaxed them, and then, with every mass set to 25 u, melted the middle of the stack at 5000 K, held it at 3200 K for 4.5 ps, cooled it to 1400 K in 9 ps and then to 100 K, and relaxed it. r²SCAN in our DFT code at 500 eV (PAW, Γ point, dipole correction) then relaxed it for up to 12 steps, towards 0.12 eV/Å. Atoms tagged 0 stayed where the potentials put them, and those tagged 2 moved as one body. The undoped stacks' and crystalline oxides' values were calculated beforehand in our DFT code, with the same PAW files. A threshold shift is the vacuum step of a blank, which is the same stack with a layer of HfO₂, less this stack's. The learned potential is poor for open 4f shells, so it melted Y in place of Sm, and only the DFT relaxation tells the two apart. There Sm is trivalent, with its 4f electrons held in the core, so their levels are left out of the gap.", "check_against_measurements": "This method missed its check: for six elements, differences between mean shifts were 0.32 V off, where 0.25 was allowed and predicting no change gives 0.44. That supports a large change's direction, and not its size. The other quantities are unchecked. No measured shift was compared for Sm. Measured with Ti alone, in other stacks: about +0.25 V for 1 nm of its oxide (Maeng et al., Applied Physics Letters 96, 082905, 2010).", "limits": "There is no silicon channel, gate metal or fixed charge, and the layer was put at the interface by hand. The potentials have no explicit long-range electrostatics. PET-MAD's energies favour large dipoles more than r²SCAN's do, so it probably exaggerates differences between layers. The slab's free faces can set its gap. The melt's height is fixed by an assumed volume for each oxide, which the added thickness mostly repeats.", "note": "This is one small glass. Its step scatters from glass to glass by 0.6 to 1.2 V, depending on the layer, so only the mean of many is a prediction. A state's shares are as our DFT code divides it among the atoms, and another division would give other shares.", "caution": "Some of these results are doubtful; see the notes after them.", "zero_of_the_shifts": "The blank only adds HfO₂ to HfO₂, which should shift nothing, yet its vacuum step lies 0.26 ± 0.05 V from that of the stack with no layer, for an unknown cause. So the zero of these shifts is unsure by about that much, and those from the blank were mostly more negative than the measured ones. This layer's mean shift is negative from the blank and positive from the stack with no layer, so the calculation doesn't show which way it moves a threshold.", "threshold_shift_of_all_cells_V": {"mean": -0.202, "standard_error": 0.065, "cells": 126, "mean_from_the_stack_with_no_layer": 0.062}, "r2SCAN": {"vacuum_step_hafnia_less_silica_eV": -0.887, "slab_gap_eV": 3.228, "highest_filled_state_shares": {"Si": 0.0, "O": 0.95, "Hf": 0.04, "Sm": 0.0, "Ti": 0.0}, "lowest_empty_state_shares": {"Si": 0.0, "O": 0.19, "Hf": 0.02, "Sm": 0.0, "Ti": 0.79}, "threshold_shift_V": -0.639, "largest_force_left_eV_per_angstrom": 0.048, "dopants": {"Sm": {"effective_coordination_number": 5.99, "oxygen_bond_angstrom": 2.342, "share_of_its_oxygens_on_Si": 0.41, "share_of_its_oxygens_on_Hf": 0.53}, "Ti": {"effective_coordination_number": 4.48, "oxygen_bond_angstrom": 1.877, "share_of_its_oxygens_on_Si": 0.38, "share_of_its_oxygens_on_Hf": 0.44}}, "Si_O_Si_bridges": 41, "oxygens_on_one_Si": 14, "O_O_bonds": 0}, "structure_from_the_learned_potentials": {"cell_angstrom": [10.5, 10.5, 29.0], "elements": "Si Si O O Si O Si O Si Si O O O O O O Si O O Si O O Si O O O O O Si O O O O Si O O Si Si O O Si O Si Si O O Si Si O O O O O O Si O O O O O O O Si O O Si O Si Si O O Si O O O Hf Hf O Hf Hf O Hf Hf O O O O O O Hf O O O O O O O O O Hf Hf O O O Hf Hf O O O Hf O O O O Hf O Hf O O Hf Hf O Hf Hf Hf Hf O O O O O Hf O Hf O O O O O Hf O O O Hf O O Sm O O Sm O Ti O O Sm O Sm O O O Ti O O Ti O Ti", "tags": "1010111100011110001000011011000000011001111000111010100111000110000100011122122211121221221112212221211211121222212111221211212111222211212111221111111111111111111111", "positions_angstrom": [[1.397, 6.106, 13.231], [3.743, 7.962, 6.102], [1.606, 7.632, 13.555], [6.683, 7.696, 7.997], [10.177, 5.3, 10.886], [1.35, 7.857, 9.421], [1.433, 1.429, 13.435], [2.684, 5.592, 9.096], [7.82, 4.75, 7.155], [2.595, 2.684, 7.431], [5.491, 1.182, 6.268], [1.342, 0.062, 12.464], [6.632, 3.307, 10.717], [2.086, 0.692, 14.722], [4.466, 1.445, 10.436], [7.615, 5.301, 8.673], [2.109, 6.927, 8.411], [10.08, 1.79, 8.268], [6.189, 6.083, 10.532], [6.416, 6.373, 8.881], [4.412, 10.348, 8.23], [3.906, 3.559, 7.75], [4.159, 0.345, 6.694], [6.437, 1.61, 15.946], [5.33, 4.408, 12.69], [9.396, 4.462, 6.992], [2.798, 5.325, 13.492], [2.377, 10.268, 10.057], [6.806, 7.455, 6.385], [1.114, 6.364, 7.279], [6.284, 1.548, 8.765], [2.072, 2.208, 8.868], [2.573, 7.153, 5.25], [4.028, 4.717, 8.871], [5.128, 5.672, 8.218], [1.979, 5.153, 16.421], [10.249, 8.061, 9.493], [6.64, 1.864, 7.199], [7.368, 5.939, 6.13], [2.482, 2.559, 12.877], [6.074, 1.811, 10.338], [1.015, 5.737, 11.688], [9.09, 5.379, 13.681], [9.496, 8.738, 6.457], [3.752, 9.564, 5.802], [1.523, 3.654, 6.758], [0.987, 10.475, 10.869], [0.514, 2.469, 9.421], [4.331, 4.236, 10.362], [0.493, 5.216, 5.062], [0.026, 3.974, 9.936], [6.892, 3.44, 6.922], [9.058, 5.024, 12.068], [9.544, 8.254, 8.018], [1.056, 6.641, 5.687], [9.671, 6.655, 10.094], [10.296, 9.404, 10.454], [6.811, 0.804, 11.37], [3.296, 7.754, 7.666], [2.926, 1.389, 6.541], [8.011, 1.134, 6.802], [0.373, 1.475, 10.682], [2.8, 3.745, 16.422], [10.473, 7.84, 5.505], [5.292, 7.533, 5.769], [9.605, 1.288, 6.774], [10.063, 10.273, 6.392], [3.988, 10.472, 9.839], [0.107, 3.94, 6.054], [7.954, 8.522, 5.915], [10.096, 2.412, 5.665], [5.725, 4.603, 11.125], [3.541, 9.232, 19.661], [4.692, 10.005, 13.761], [1.972, 3.975, 22.121], [8.691, 0.474, 23.503], [7.287, 2.035, 17.935], [4.69, 7.48, 21.928], [3.445, 0.476, 23.512], [6.106, 2.226, 22.402], [8.293, 7.702, 18.612], [8.036, 8.773, 14.358], [1.919, 2.219, 18.699], [9.942, 3.978, 21.917], [0.535, 0.783, 18.277], [9.941, 0.477, 21.921], [4.741, 2.23, 23.879], [5.874, 0.495, 18.189], [4.69, 0.48, 21.925], [0.858, 5.726, 22.403], [3.175, 7.43, 18.05], [0.454, 7.093, 18.13], [0.58, 2.252, 20.323], [9.939, 7.478, 21.918], [1.971, 7.478, 22.123], [1.595, 2.614, 16.504], [9.989, 2.229, 23.877], [7.549, 9.227, 23.927], [7.548, 5.722, 23.932], [6.889, 9.126, 18.289], [6.105, 9.226, 22.405], [1.615, 9.263, 16.503], [6.277, 3.889, 18.298], [2.298, 2.227, 23.938], [9.925, 7.394, 19.769], [9.798, 0.594, 19.786], [5.898, 5.655, 20.264], [2.299, 9.227, 23.937], [0.134, 9.248, 20.228], [3.443, 7.476, 23.514], [7.22, 0.476, 22.111], [4.691, 3.984, 21.927], [1.97, 0.476, 22.124], [3.165, 0.664, 18.168], [0.858, 2.226, 22.406], [0.758, 3.998, 18.438], [7.261, 5.775, 18.697], [5.889, 2.189, 20.254], [9.99, 9.223, 23.877], [8.694, 7.473, 23.504], [9.761, 4.072, 19.795], [7.547, 2.224, 23.926], [4.545, 0.554, 19.778], [4.469, 7.39, 19.732], [0.857, 9.226, 22.406], [1.909, 5.849, 18.412], [7.221, 3.976, 22.112], [8.63, 2.405, 19.479], [8.585, 5.704, 20.203], [3.372, 2.292, 20.109], [7.217, 7.474, 22.119], [3.443, 3.976, 23.514], [9.989, 5.724, 23.874], [8.694, 3.974, 23.502], [0.687, 5.756, 20.283], [9.434, 10.026, 14.804], [4.74, 5.727, 23.889], [8.342, 0.037, 18.508], [2.297, 5.727, 23.934], [4.718, 3.879, 19.746], [3.424, 5.601, 19.818], [8.984, 2.142, 16.549], [4.742, 9.229, 23.883], [6.103, 5.724, 22.41], [4.804, 9.44, 10.812], [6.024, 9.192, 20.174], [2.747, 9.176, 14.483], [6.996, 0.131, 13.96], [4.239, 9.492, 16.285], [10.193, 4.118, 16.293], [0.204, 5.382, 14.152], [5.712, 10.49, 15.418], [3.848, 3.513, 15.224], [7.071, 8.569, 12.567], [8.284, 1.879, 14.462], [8.807, 4.726, 17.862], [0.344, 0.576, 16.11], [8.544, 6.824, 14.155], [6.901, 9.131, 16.073], [3.449, 3.661, 17.934], [2.984, 9.308, 17.638], [0.009, 1.991, 13.992], [5.845, 7.28, 18.226], [3.703, 3.832, 13.432], [8.538, 4.147, 14.578], [5.946, 9.886, 12.262]]}, "structure_after_r2SCAN": {"cell_angstrom": [10.5, 10.5, 29.0], "elements": "Si Si O O Si O Si O Si Si O O O O O O Si O O Si O O Si O O O O O Si O O O O Si O O Si Si O O Si O Si Si O O Si Si O O O O O O Si O O O O O O O Si O O Si O Si Si O O Si O O O Hf Hf O Hf Hf O Hf Hf O O O O O O Hf O O O O O O O O O Hf Hf O O O Hf Hf O O O Hf O O O O Hf O Hf O O Hf Hf O Hf Hf Hf Hf O O O O O Hf O Hf O O O O O Hf O O O Hf O O Sm O O Sm O Ti O O Sm O Sm O O O Ti O O Ti O Ti", "tags": "1010111100011110001000011011000000011001111000111010100111000110000100011122122211121221221112212221211211121222212111221211212111222211212111221111111111111111111111", "positions_angstrom": [[1.438, 5.912, 13.057], [3.743, 7.962, 6.102], [1.52, 7.464, 13.28], [6.683, 7.696, 7.997], [10.187, 5.226, 10.771], [1.352, 7.848, 9.426], [1.673, 1.262, 13.374], [2.687, 5.59, 9.088], [7.82, 4.75, 7.155], [2.595, 2.684, 7.431], [5.491, 1.182, 6.268], [1.396, -0.036, 12.37], [6.651, 3.286, 10.68], [2.367, 0.398, 14.551], [4.488, 1.412, 10.449], [7.615, 5.301, 8.673], [2.109, 6.927, 8.411], [10.08, 1.79, 8.268], [6.208, 6.099, 10.518], [6.416, 6.373, 8.881], [4.412, 10.348, 8.23], [3.906, 3.559, 7.75], [4.159, 0.345, 6.694], [6.625, 1.29, 15.786], [5.448, 4.441, 12.655], [9.396, 4.462, 6.992], [2.863, 5.208, 13.414], [2.382, 10.261, 9.98], [6.806, 7.455, 6.385], [1.114, 6.364, 7.279], [6.284, 1.548, 8.765], [2.072, 2.208, 8.868], [2.573, 7.153, 5.25], [4.028, 4.717, 8.871], [5.128, 5.672, 8.218], [2.305, 4.767, 16.214], [10.249, 8.048, 9.483], [6.64, 1.864, 7.199], [7.368, 5.939, 6.13], [2.667, 2.402, 12.756], [6.095, 1.781, 10.338], [1.084, 5.506, 11.528], [9.147, 5.141, 13.551], [9.496, 8.738, 6.457], [3.752, 9.564, 5.802], [1.523, 3.654, 6.758], [0.996, 10.456, 10.802], [0.52, 2.448, 9.402], [4.357, 4.242, 10.364], [0.493, 5.216, 5.062], [-0.012, 3.945, 9.785], [6.892, 3.44, 6.922], [9.085, 4.878, 11.931], [9.544, 8.254, 8.018], [1.056, 6.641, 5.687], [9.693, 6.636, 10.081], [10.283, 9.409, 10.404], [6.861, 0.782, 11.352], [3.296, 7.754, 7.666], [2.926, 1.389, 6.541], [8.011, 1.134, 6.802], [0.384, 1.465, 10.668], [3.144, 3.375, 16.233], [10.473, 7.84, 5.505], [5.292, 7.533, 5.769], [9.605, 1.288, 6.774], [10.063, 10.273, 6.392], [4.0, 10.454, 9.826], [0.107, 3.94, 6.054], [7.954, 8.522, 5.915], [10.096, 2.412, 5.665], [5.783, 4.604, 11.085], [3.875, 8.807, 19.465], [4.893, 9.746, 13.618], [2.35, 3.557, 21.88], [9.069, 0.056, 23.261], [7.58, 1.631, 17.802], [5.068, 7.062, 21.686], [3.822, 0.058, 23.271], [6.483, 1.807, 22.161], [8.649, 7.304, 18.376], [8.202, 8.524, 14.081], [2.286, 1.813, 18.493], [10.32, 3.56, 21.675], [0.896, 0.38, 18.104], [10.319, 0.059, 21.679], [5.118, 1.811, 23.637], [6.186, 0.043, 17.931], [5.068, 0.062, 21.683], [1.236, 5.308, 22.161], [3.513, 7.019, 17.849], [0.79, 6.663, 17.885], [0.944, 1.845, 20.1], [10.317, 7.059, 21.676], [2.349, 7.06, 21.881], [1.99, 2.213, 16.333], [10.367, 1.81, 23.635], [7.927, 8.809, 23.685], [7.926, 5.304, 23.69], [7.234, 8.71, 18.044], [6.483, 8.808, 22.163], [1.892, 8.855, 16.323], [6.63, 3.502, 18.09], [2.676, 1.808, 23.696], [10.278, 6.989, 19.527], [10.14, 0.19, 19.576], [6.263, 5.264, 20.031], [2.677, 8.809, 23.696], [0.491, 8.832, 19.983], [3.821, 7.058, 23.273], [7.598, 0.058, 21.87], [5.068, 3.565, 21.686], [2.348, 0.058, 21.883], [3.507, 0.236, 17.978], [1.236, 1.808, 22.165], [1.123, 3.587, 18.231], [7.628, 5.39, 18.476], [6.282, 1.746, 19.964], [10.368, 8.804, 23.636], [9.072, 7.054, 23.262], [10.111, 3.665, 19.562], [7.925, 1.806, 23.684], [4.896, 0.123, 19.55], [4.833, 6.978, 19.503], [1.235, 8.807, 22.164], [2.252, 5.436, 18.215], [7.599, 3.558, 21.871], [8.987, 1.994, 19.282], [8.942, 5.305, 19.989], [3.756, 1.89, 19.885], [7.595, 7.056, 21.877], [3.821, 3.558, 23.272], [10.367, 5.305, 23.632], [9.071, 3.555, 23.26], [1.052, 5.358, 20.047], [9.624, 9.766, 14.434], [5.118, 5.309, 23.647], [8.685, -0.372, 18.294], [2.675, 5.309, 23.692], [5.081, 3.485, 19.513], [3.79, 5.185, 19.6], [9.188, 1.758, 16.384], [5.12, 8.81, 23.642], [6.481, 5.306, 22.168], [4.829, 9.38, 10.726], [6.371, 8.78, 19.934], [2.953, 8.802, 14.269], [7.139, -0.175, 13.797], [4.519, 9.07, 16.114], [10.533, 3.739, 16.013], [0.274, 5.17, 13.982], [5.922, 10.172, 15.307], [4.157, 3.249, 14.985], [7.25, 8.395, 12.259], [8.447, 1.593, 14.232], [9.161, 4.326, 17.674], [0.53, 0.183, 15.939], [8.57, 6.559, 14.022], [7.187, 8.821, 15.869], [3.83, 3.284, 17.716], [3.273, 8.886, 17.461], [0.311, 1.876, 14.037], [6.191, 6.879, 17.984], [3.834, 3.738, 13.275], [8.642, 3.881, 14.403], [6.086, 9.718, 12.121]]}, "notes_on_the_results": {"known_limit": "Where our DFT code holds a lanthanide's 4f shell in the core, it uses pslibrary's PAW files with an added f projector. That projector was set by agreement with VASP, so a repeat in VASP isn't wholly independent. "}, "run_times": ["melt and quench of 2 cells with the learned potential PET-MAD, 64 runs (166 atoms): 2,433 to 7,972 s each on 4 vCPUs (AMD EPYC, Intel Xeon).", "r²SCAN relaxation in our DFT code, 128 runs (166 atoms): 126 to 1,040 s each on 16 vCPUs (AMD EPYC, Intel Xeon).", "HSE06 single point in our DFT code, 4 runs (166 atoms): 474 to 921 s each on 16 vCPUs (AMD EPYC)."]}